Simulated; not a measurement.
{"material": "In(101) on Ga₂O₃(010) (β-gallia structure)", "family": "metal films on oxides and halides", "design": {"metal": "In(101)", "substrate": "Ga2O3(010)"}, "interface": "In(101) on Ga₂O₃(010) (β-gallia structure)", "metal_structure": "body-centred tetragonal", "model": "A clean film on a clean face, at 0 K. It is strained to a common cell with at least six of its atoms to a layer, and never to a smaller one or a multiple of that, even where the two lattices match, so it usually meets the face at many different sites. The work of adhesion is the work to part them, or twice the metal's surface energy if that is less. The contact angle follows from it by the Young–Dupré equation.", "method": "r²SCAN+rVV10 with PAW at 450 eV, in the DFT code. The learned potential PET-MAD searched for the face's reconstruction and the film's placing, and DFT relaxed the lowest that it found, with the ceramic's lower half held and the film's outer layers rigid. There is no dipole correction. Each material's crystal and surface energy, and an insulator's band edges, were calculated once beforehand, and aren't among this design's timed runs.", "check_against_measurements": {"summary": "The work of adhesion was compared with published wetting, mostly read at second hand (Harding 1970, Ogino 1973, Li 1992, Gladkikh 2015, and others). Nearly all is of liquid drops, whose works were divided by 0.78, the median ratio of the liquids' measured tensions to the calculated surface energies. On 46 pairs, changes were 0.73 J/m² off, against 0.84 for predicting none, but changes of substrate alone were no better than predicting none, and Fe, Co and Ni on silica came out about 1 J/m² too low. So the least change is supported only for a change of metal. A single contact angle, fitted to all pairs, does better, at 0.60. Pairs that reacted in the laboratory were left out, though some are allowed here, such as Ti on MgO. The angle was not scored, and the height and the barrier are unchecked. Three pairs that were found later, on Y₂O₃ and BaTiO₃, were missed by 0.4 to 0.6 J/m², and leave those figures nearly as they are. Only 16 of the listed crystals were compared, so the rest are unchecked, as are films of Sb, Bi and compounds.", "properties": {"work of adhesion": {"bar": "missed, with an error in a change of 0.73 J/m² where at most 0.45 was allowed, and 73% of signs right where 80% were needed", "least_change_taken_as_resolved": "0.8 J/m²"}}, "failed": {"a work of adhesion's change between two substrates": "an error in a change of 0.68 J/m², against a bar of 0.45 and 0.60 for predicting no change"}}, "warnings": ["A barrier below about 1 eV may be no barrier at all, since r²SCAN's Fermi level stops near its own conduction edge, which lies up to 0.8 eV below HSE06's."], "work_of_adhesion_J_per_m2": 1.03, "work_to_part_J_per_m2": 1.28, "work_to_part_before_sides_relax_J_per_m2": 2.12, "work_to_part_by_PET_MAD_J_per_m2": 1.03, "given_back_as_sides_relax_J_per_m2": {"film": 0.18, "ceramic": 0.66}, "contact_angle_degrees": 0, "metal_surface_energy_J_per_m2": 0.52, "ceramic_surface_energy_mean_of_both_faces_J_per_m2": 2.01, "first_layer_above_highest_ceramic_atom_angstrom": 2.13, "first_layer_to_nearest_ceramic_atom": {"In–Ga": {"least_angstrom": 2.68, "mean_angstrom": 2.97, "film_atoms": 7, "film_atoms_near_the_least": 3, "near_means_within_angstrom": 0.35}, "In–O": {"least_angstrom": 2.17, "mean_angstrom": 2.91, "film_atoms": 7, "film_atoms_near_the_least": 3, "near_means_within_angstrom": 0.35}}, "in_the_top_angstrom_of_a_cell_of_the_bare_face": "6 O and 4 Ga", "area_angstrom2": 68.7, "film_principal_strains": [0.0395, -0.006], "angle_as_laid_between_film_shortest_in_plane_bond_and_face_shortest_repeat_degrees": 30.3, "k_mesh": [5, 2, 1], "electron_barrier_with_HSE06_edges_eV": 0.98, "ceramic_HSE06_gap_on_its_mesh_eV": 4.26, "barrier_range_over_the_middle_atoms_eV": 0.76, "barrier_definition": "The bulk's HSE06 conduction edge, lined up on the electrostatic potential at the slab's middle atoms, less the slab's r²SCAN+rVV10 Fermi level. The range is the span of those atoms' line-ups. That span is between single sites of a thin, relaxed slab, and isn't the mean's error. In 173 test designs the innermost atoms alone moved the mean by at most about 0.25 eV.", "bulk_HSE06_and_r2SCAN_edges_seconds_on_16_CPUs": 66, "crystals": ["Ga₂O₃ is indexed in C2/m, with a = 12.210 Å, b = 3.032 Å, c = 5.794 Å, β = 103.8°, as DFT relaxed it."], "structure_relaxed_by_PET_MAD": {"cell_angstrom": [[-1.368, 5.63, 0.0], [-12.202, 0.0, 0.0], [0.0, 0.0, 29.155]], "elements": ["Ga", "Ga", "Ga", "Ga", "O", "O", "O", "O", "O", "O", "Ga", "Ga", "Ga", "Ga", "O", "O", "O", "O", "O", "O", "Ga", "Ga", "Ga", "Ga", "O", "O", "O", "O", "O", "O", "Ga", "Ga", "Ga", "Ga", "O", "O", "O", "O", "O", "O", "Ga", "Ga", "Ga", "Ga", "O", "O", "O", "O", "O", "O", "Ga", "Ga", "Ga", "Ga", "O", "O", "O", "O", "O", "O", "In", "In", "In", "In", "In", "In", "In", "In", "In", "In", "In", "In", "In", "In", "In", "In", "In", "In", "In", "In", "In", "In", "In", "In", "In", "In", "In", "In"], "positions_angstrom": [[-5.7, 4.509, 5.843], [-7.867, 1.117, 5.842], [-2.08, 0.945, 5.85], [-11.49, 4.684, 5.85], [-4.823, 3.044, 5.566], [-8.747, 2.581, 5.566], [-13.172, 4.216, 5.524], [-0.398, 1.412, 5.524], [-9.691, 5.052, 5.501], [-3.879, 0.574, 5.5], [-11.604, 1.645, 7.02], [-1.965, 3.984, 7.02], [-8.916, 3.665, 7.067], [-4.653, 1.963, 7.068], [-10.246, 0.399, 7.186], [-3.324, 5.229, 7.186], [-6.508, 1.296, 7.074], [-7.061, 4.332, 7.073], [-2.647, 2.23, 7.177], [-10.922, 3.399, 7.177], [-6.082, 4.481, 8.649], [-7.489, 1.15, 8.649], [-2.152, 0.874, 8.649], [-11.418, 4.756, 8.649], [-4.843, 3.133, 8.649], [-8.727, 2.498, 8.649], [-1.057, 4.171, 8.649], [-12.513, 1.46, 8.649], [-9.429, 5.008, 8.649], [-4.141, 0.622, 8.649], [-11.511, 1.659, 10.18], [-2.058, 3.976, 10.181], [-8.938, 3.683, 10.115], [-4.635, 1.941, 10.095], [-10.281, 0.296, 10.195], [-3.295, 5.332, 10.182], [-6.468, 1.34, 10.178], [-7.114, 4.298, 10.161], [-2.65, 2.204, 10.202], [-10.913, 3.43, 10.207], [-6.152, 4.534, 11.716], [-7.4, 1.114, 11.765], [-2.129, 0.877, 11.688], [-11.444, 4.76, 11.708], [-4.888, 3.223, 11.577], [-8.66, 2.435, 11.626], [-1.09, 4.163, 11.776], [-12.5, 1.479, 11.764], [-9.399, 4.999, 11.717], [-4.165, 0.653, 11.665], [-11.516, 1.684, 13.332], [-2.094, 3.981, 13.336], [-8.882, 3.606, 13.04], [-4.671, 2.042, 12.967], [-10.214, 0.385, 13.186], [-3.401, 5.269, 13.159], [-6.39, 1.392, 13.301], [-7.122, 4.279, 13.253], [-2.786, 2.22, 13.222], [-10.838, 3.443, 13.177], [-13.887, 4.18, 16.034], [-16.242, 6.28, 14.973], [-18.54, 8.769, 15.902], [-19.372, 5.634, 14.963], [-22.262, 8.349, 15.754], [-23.286, 4.903, 14.964], [-13.494, 7.275, 15.984], [-15.159, 7.839, 18.437], [-15.938, 4.738, 18.356], [-18.4, 6.905, 18.398], [-19.24, 3.75, 18.329], [-21.363, 5.931, 17.327], [-23.901, 8.701, 18.376], [-12.308, 5.54, 18.367], [-13.543, 9.258, 20.955], [-14.504, 6.041, 20.955], [-16.834, 8.454, 20.955], [-17.795, 5.236, 20.955], [-20.125, 7.65, 20.955], [-21.086, 4.432, 20.955], [-23.416, 6.845, 20.955], [-14.186, 4.034, 23.654], [-16.516, 6.447, 23.654], [-18.845, 8.86, 23.654], [-19.806, 5.642, 23.654], [-22.136, 8.056, 23.654], [-23.097, 4.838, 23.654], [-13.225, 7.251, 23.654]]}, "structure_relaxed_by_DFT": {"cell_angstrom": [[-1.368, 5.63, 0.0], [-12.202, 0.0, 0.0], [0.0, 0.0, 29.155]], "elements": ["Ga", "Ga", "Ga", "Ga", "O", "O", "O", "O", "O", "O", "Ga", "Ga", "Ga", "Ga", "O", "O", "O", "O", "O", "O", "Ga", "Ga", "Ga", "Ga", "O", "O", "O", "O", "O", "O", "Ga", "Ga", "Ga", "Ga", "O", "O", "O", "O", "O", "O", "Ga", "Ga", "Ga", "Ga", "O", "O", "O", "O", "O", "O", "Ga", "Ga", "Ga", "Ga", "O", "O", "O", "O", "O", "O", "In", "In", "In", "In", "In", "In", "In", "In", "In", "In", "In", "In", "In", "In", "In", "In", "In", "In", "In", "In", "In", "In", "In", "In", "In", "In", "In", "In"], "positions_angstrom": [[-5.7, 4.509, 5.843], [-7.867, 1.117, 5.842], [-2.08, 0.945, 5.85], [-11.49, 4.684, 5.85], [-4.823, 3.044, 5.566], [-8.747, 2.581, 5.566], [-13.172, 4.216, 5.524], [-0.398, 1.412, 5.524], [-9.691, 5.052, 5.501], [-3.879, 0.574, 5.5], [-11.604, 1.645, 7.02], [-1.965, 3.984, 7.02], [-8.916, 3.665, 7.067], [-4.653, 1.963, 7.068], [-10.246, 0.399, 7.186], [-3.324, 5.229, 7.186], [-6.508, 1.296, 7.074], [-7.061, 4.332, 7.073], [-2.647, 2.23, 7.177], [-10.922, 3.399, 7.177], [-6.082, 4.481, 8.649], [-7.489, 1.15, 8.649], [-2.152, 0.874, 8.649], [-11.418, 4.756, 8.649], [-4.843, 3.133, 8.649], [-8.727, 2.498, 8.649], [-1.057, 4.171, 8.649], [-12.513, 1.46, 8.649], [-9.429, 5.008, 8.649], [-4.141, 0.622, 8.649], [-11.521, 1.658, 10.196], [-2.053, 3.979, 10.196], [-8.944, 3.684, 10.129], [-4.63, 1.942, 10.108], [-10.294, 0.294, 10.172], [-3.283, 5.338, 10.165], [-6.464, 1.344, 10.155], [-7.115, 4.291, 10.139], [-2.641, 2.206, 10.17], [-10.924, 3.429, 10.173], [-6.151, 4.54, 11.698], [-7.399, 1.1, 11.743], [-2.136, 0.879, 11.691], [-11.439, 4.763, 11.7], [-4.893, 3.224, 11.556], [-8.659, 2.42, 11.591], [-1.086, 4.17, 11.771], [-12.506, 1.474, 11.764], [-9.391, 4.984, 11.665], [-4.174, 0.661, 11.625], [-11.511, 1.683, 13.342], [-2.093, 3.983, 13.345], [-8.891, 3.568, 13.026], [-4.67, 2.059, 12.967], [-10.176, 0.41, 13.134], [-3.438, 5.238, 13.111], [-6.384, 1.385, 13.269], [-7.147, 4.285, 13.208], [-2.787, 2.206, 13.181], [-10.834, 3.452, 13.133], [-13.778, 4.211, 15.976], [-16.279, 6.206, 14.963], [-18.681, 8.81, 15.836], [-19.423, 5.614, 14.962], [-22.079, 8.327, 15.706], [-23.2, 4.967, 14.939], [-13.56, 7.276, 15.935], [-15.311, 7.826, 18.29], [-15.965, 4.744, 18.206], [-18.383, 6.89, 18.279], [-19.241, 3.711, 18.267], [-21.363, 5.952, 17.501], [-23.952, 8.744, 18.193], [-12.327, 5.597, 18.298], [-13.557, 9.232, 20.827], [-14.518, 6.014, 20.827], [-16.848, 8.428, 20.827], [-17.809, 5.21, 20.827], [-20.139, 7.623, 20.827], [-21.1, 4.406, 20.827], [-23.43, 6.819, 20.827], [-14.2, 4.008, 23.526], [-16.529, 6.42, 23.526], [-18.859, 8.834, 23.526], [-19.82, 5.616, 23.526], [-22.15, 8.029, 23.526], [-23.111, 4.812, 23.526], [-13.238, 7.225, 23.526]]}, "work_of_adhesion_is_capped": "The calculated work to part is larger than the metal's own work of cohesion, so the work of adhesion is the latter. The work to part is the interface's, and a margin of under about 0.1 J/m² doesn't settle which would break first.", "run_times": ["search of a film's placings with PET-MAD (88 atoms): 86 s on 16 vCPUs (AMD EPYC).", "r²SCAN+rVV10 relaxation of a slab, 5 runs (28 to 88 atoms): 26 to 384 s each on 16 vCPUs (AMD EPYC, Intel Xeon).", "r²SCAN+rVV10 levels of a slab (88 atoms): 66 s on 16 vCPUs (AMD EPYC)."]}